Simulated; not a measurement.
{"formula": "RbBaGaF6", "space_group": "P-31c", "property": "effective masses", "method": {"name": "r²SCAN without spin–orbit coupling or phonons, as the bare bands' conductivity masses, averaged over each edge's carriers at 300 K", "program": "The DFT code and BoltzTraP2 26.3.1", "known_error": "We have no test on bands as narrow as its holes', whose masses depend strongly on the functional, and whose real carriers often hop as small polarons, while in our tests the electrons' masses of 12 semiconductors were 8% off HSE06's."}, "notes": ["A carrier's mass is the harmonic mean over directions.", "The distance to the next band is the least at one k-point, among the states within 0.1 eV of the edge.", "Coordinates of k are in the reciprocal axes of the conventional cell.", "The remaining notes are on the crystal's structure and ground state.", "The gap of a halide in r²SCAN is typically 25 to 35% too narrow, by our tests."], "structure": {"cell": {"a": 6.44, "c": 8.575}, "sites": [["Rb", "2b", 0, 0, 0], ["Ba", "2c", "1/3", "2/3", 0.25], ["Ga", "2d", "2/3", "1/3", 0.25], ["F", "12i", 0.0846, 0.4231, 0.6282]], "relaxed_in": "r²SCAN", "starting_structure": "a calculated one from the Alexandria database"}, "values": {"electron_mass_mₑ": 0.53, "electron_masses_by_direction_mₑ": {"in the ab plane": 0.55, "along c": 0.49}, "electron_density_of_states_mass_mₑ": 0.53, "effective_density_of_conduction_states_at_300_K_per_cm3": 9.6e+18, "conduction_bottom_at": "Γ", "distance_to_the_next_conduction_band_eV": 1.66, "hole_mass_mₑ": 6.8, "hole_masses_by_direction_mₑ": {"in the ab plane": 12, "along c": 3.6}, "hole_density_of_states_mass_mₑ": 14, "effective_density_of_valence_states_at_300_K_per_cm3": 1.4e+21, "valence_top_at": "near k = (0.65, −0.33, 0.32)", "distance_to_the_next_valence_band_eV": 0.0}, "ground_state": {"method": "r²SCAN", "program": "dft", "energy_above_hull_meV_per_atom": 69, "magnetic_order": "none"}, "run_times": {"this_property": ["r²SCAN single point with band energies, 2 runs (18 atoms, 48 k-points): 10 s (bands at 1 k-point) and 18 s (bands at 32 k-points) on 4 vCPUs (Intel Xeon).", "r²SCAN single point with band energies, 4 runs (18 atoms, 48 k-points): from 8 s (bands at 259 k-points) to 28 s (bands at 320 k-points) on 16 vCPUs, summing to 63 s.", "BoltzTraP2, band interpolation and Boltzmann transport (18 atoms, 11 bands, 465 irreducible k-points): 8 s on 4 vCPUs (AMD EPYC).", "Together these used 19 vCPU-minutes."]}}